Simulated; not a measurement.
{"property": "core-level binding energies and their shifts (XPS)", "molecule": "tBuSH", "molecule_name": "tert-butanethiol", "structure_from": "One conformer of a single free molecule, which r²SCAN+rVV10 in our DFT code relaxed from the learned potential OrbMol's. Some such vapours are largely dimers, and some of these compounds may never have been made.", "series": ["Core levels of H2S and the thiols, RSH, as free molecules, changing the group R"], "definition": "A binding energy is the energy that takes one electron out of that atom's core shell, with the other electrons relaxed and the nuclei held, as in the main line of an X-ray photoelectron spectrum (XPS). It counts from the vacuum level. A shift is this line less the other, so that a positive one is a higher binding energy. Its initial-state part is the change in the depth of the shell's Kohn–Sham level without a hole, and its final-state part is the rest, which is negative where the hole is better screened. Satellites, multiplets and vibrations are left out.", "method": "Plane-wave PAW DFT in VASP 6.6.1, in r²SCAN, HSE06, RPBE and PBEsol, all on that one structure, with a cutoff of 450 eV, real-space projectors, Gaussian smearing of 0.05 eV and a cube 15 Å wide, with the Coulomb kernel cut off. The PAW files are C, S_GW and H. Each energy is the difference of two self-consistent total energies, with and without the hole (ΔSCF). The hole is spherical and has no spin, and the rest of the core is frozen. The runs have no spin. The electron leaves the molecule. With a hole the bands' fillings are held, with few or no empty bands, so VASP's warnings of too few bands and of their order are expected. The energy is minimised until a step gains under 3 meV, or for at most 40 steps (twice, if those still gain over 30), in PBEsol from the ground state's orbitals, and then in each other functional from the last one's. That aims at the state which grows out of the ground state, though where the hole pulls an empty level down, electrons can drift into it. Charges are Bader's, from critic2, and count the hole's own. They're only a rough guide to a shift, since a hole makes its atom's basin swell, and the border between two atoms of one element moves easily.", "scale": "The calculation gives only differences, so each functional is made to match one measured line of each element, which no shift depends on: C 1s at 290.84 eV in CH4 gas (as given by Wang and Chong, 2025); S 2p3/2 at 170.2 eV in H2S gas (as given by Jolly, 1980).", "known_errors": "Our lab check was on free molecules. r²SCAN missed 90 measured shifts between two gases or two atoms of one by 0.14 eV on average, or 7% of their mean size (HSE06 by 0.16 eV, RPBE by 0.21 eV and PBEsol by 0.17 eV), and by 0.8 at most, and had the right sign in 86 of the 86 of 0.2 eV or more. That met our own marks. On the molecules by which we chose the PAW files, r²SCAN's shifts differed on average from those of all-electron PySCF, whose whole core relaxes, by 0.05 eV for C (1%; 10 molecules; 0.03 eV in the final-state part alone) and 0.29 eV for S (6%; 6 molecules; 0.05 eV in the final-state part alone). A line also depends on its structure: bonds 0.02 Å shorter moved one molecule's Hf 4f by 0.22 eV.", "second_code": "PySCF repeated the shifts on the same structures, also with a spherical hole that has no spin, but always in the line's own shell, and with the whole core relaxed. Its r²SCAN has all electrons, scalar relativity (X2C), and Dyall's triple-zeta basis, with its core functions on the hole's atom. That missed 84 of our check's measured shifts by 0.14 eV on average, or 7%, where VASP's r²SCAN missed them by 0.13. Its CCSD(T) correlates the valence of a Hartree–Fock state, in which our own script holds the hole as a fixed potential. It has no relativity, and def2-TZVP, which is uncontracted on the hole's atom. That missed 59 of our check's measured shifts by 0.07 eV on average, or 3%, where VASP's r²SCAN missed them by 0.10.", "lines": [{"line": "C 1s", "atom": "C1", "which_is": "C bonded to 3 H and C", "atoms_like_it_with_itself": 3, "bond_lengths_ang": {"H": [1.09, 1.09, 1.09], "C": [1.52]}, "binding_energy_eV": {"r²SCAN": 290.59, "HSE06": 290.6, "RPBE": 290.55, "PBEsol": 290.61}, "shifts": [{"from": "free CH4's C bonded to 4 H", "eV": {"r²SCAN": -0.25, "HSE06": -0.24, "RPBE": -0.3, "PBEsol": -0.23}, "initial-state_part_in_r²SCAN_eV": 0.48, "final-state_part_in_r²SCAN_eV": -0.73}], "that_shift_in_PySCF": {"eV": {"r²SCAN": -0.25, "CCSD(T)": -0.22}}, "in_r²SCAN": {"bader_charge_without_and_with_the_hole_e": [0.04, -1.08], "range_of_the_like_atoms'_initial-state_shifts_from_this_one_eV": [0.0, 0.06]}}, {"line": "C 1s", "atom": "C2", "which_is": "C bonded to 3 C and S", "atoms_like_it_with_itself": 1, "bond_lengths_ang": {"C": [1.52, 1.52, 1.53], "S": [1.85]}, "binding_energy_eV": {"r²SCAN": 291.52, "HSE06": 291.58, "RPBE": 291.45, "PBEsol": 291.65}, "shifts": [{"from": "free CH4's C bonded to 4 H", "eV": {"r²SCAN": 0.68, "HSE06": 0.74, "RPBE": 0.61, "PBEsol": 0.81}, "initial-state_part_in_r²SCAN_eV": 1.99, "final-state_part_in_r²SCAN_eV": -1.31}], "that_shift_in_PySCF": {"eV": {"r²SCAN": 0.65, "CCSD(T)": 0.5}}, "in_r²SCAN": {"bader_charge_without_and_with_the_hole_e": [-0.01, -0.99]}}, {"line": "S 2p3/2", "atom": "S3", "which_is": "S bonded to H and C", "atoms_like_it_with_itself": 1, "bond_lengths_ang": {"H": [1.34], "C": [1.85]}, "binding_energy_eV": {"r²SCAN": 168.75, "HSE06": 168.78, "RPBE": 168.74, "PBEsol": 168.8}, "shifts": [{"from": "free H2S's S bonded to 2 H", "eV": {"r²SCAN": -1.45, "HSE06": -1.42, "RPBE": -1.46, "PBEsol": -1.4}, "initial-state_part_in_r²SCAN_eV": -0.58, "final-state_part_in_r²SCAN_eV": -0.87}], "that_shift_in_PySCF": {"eV": {"r²SCAN": -1.44, "CCSD(T)": -1.31}}, "in_r²SCAN": {"bader_charge_without_and_with_the_hole_e": [0.06, 0.0]}}], "agreement_of_the_functionals": {"shifts_whose_sign_they_agree_on": 3, "shifts_whose_sign_they_disagree_on": 0, "their_mean_span": "0.11 eV, or 14% of the shifts' mean size"}, "structure": {"about": "In Å. The atoms with lines are numbered.", "atoms": ["C1 0.00 0.00 0.00", "C2 -0.29 1.15 -0.96", "S3 -1.36 2.41 -0.13", "C 0.99 1.89 -1.31", "C -0.97 0.63 -2.22", "H 1.48 2.28 -0.42", "H 0.80 2.72 -1.99", "H 1.68 1.20 -1.81", "H -1.91 0.12 -1.99", "H -0.32 -0.08 -2.73", "H -1.19 1.45 -2.91", "H 0.48 0.36 0.91", "H -0.92 -0.52 0.28", "H 0.67 -0.72 -0.48", "H -2.41 1.59 0.10"]}, "run_times": ["a molecule's ground state and core hole in PySCF, in r²SCAN, 3 runs (15 atoms): 131 to 168 s each on 16 vCPUs (AMD EPYC, Intel Xeon).", "a molecule's ground state and core hole in PySCF, in CCSD(T), 3 runs (15 atoms): 610 to 1,145 s each on 16 vCPUs (AMD EPYC, Intel Xeon)."]}